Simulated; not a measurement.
{"formula": "ZnCN2", "space_group": "R-3m", "property": "effective masses", "method": {"name": "r²SCAN without spin–orbit coupling or phonons, as the bare bands' conductivity masses, averaged over each edge's carriers at 300 K", "program": "The DFT code and BoltzTraP2 26.3.1", "known_error": "In our tests against HSE06 with spin–orbit coupling, r²SCAN's mean masses were 8% off for the electrons of 12 semiconductors and 13% off for the holes of nine, which were mostly too light."}, "notes": ["A carrier's mass is the harmonic mean over directions.", "The distance to the next band is the least at one k-point, among the states within 0.1 eV of the edge.", "Coordinates of k are in the reciprocal axes of the conventional cell.", "The remaining notes are on the crystal's structure and ground state.", "The gap in r²SCAN is typically 20 to 30% too narrow, by our tests."], "values": {"electron_mass_mₑ": 0.68, "electron_masses_by_direction_mₑ": {"in the ab plane": 0.78, "along c": 0.53}, "electron_density_of_states_mass_mₑ": 1.5, "effective_density_of_conduction_states_at_300_K_per_cm3": 4.4e+19, "conduction_bottom_at": "zone-boundary point k = (0.5, 0, 0.5)", "distance_to_the_next_conduction_band_eV": 4.4, "hole_mass_mₑ": 0.86, "hole_masses_by_direction_mₑ": {"in the ab plane": 1.1, "along c": 0.61}, "hole_density_of_states_mass_mₑ": 8.0, "effective_density_of_valence_states_at_300_K_per_cm3": 5.6e+20, "valence_top_at": "near k = (0, 0.19, 0.67)", "distance_to_the_next_valence_band_eV": 0.0}, "structure": {"cell": {"a": 3.238, "c": 14.001}, "sites": [["Zn", "3a", 0, 0, 0], ["C", "3b", 0, 0, 0.5], ["N", "6c", 0, 0, 0.4125]], "relaxed_in": "r²SCAN", "starting_structure": "a calculated one from the Open Quantum Materials Database"}, "ground_state": {"method": "r²SCAN", "program": "dft", "energy_above_hull_meV_per_atom": 52, "magnetic_order": "none"}, "notes_on_the_results": {"notes": ["The remaining notes are on the crystal's structure and ground state.", "The crystal lies 52 meV per atom above another structure of this formula, a measured one (COD 2011885) in space group I-42d."]}, "run_times": {"this_property": ["r²SCAN single point with band energies, 6 runs (4 atoms, 196 k-points): from 5 s (bands at 255 k-points) to 7 s (bands at 320 k-points) on 4 vCPUs (AMD EPYC), summing to 34 s.", "BoltzTraP2, band interpolation and Boltzmann transport (4 atoms, 3 bands, 637 irreducible k-points): 12 s on 4 vCPUs (Intel Xeon).", "Together these used 3.1 vCPU-minutes."]}}